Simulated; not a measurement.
{"formula": "Cr2FeB2", "space_group": "P4/mbm", "property": "magnetic ground state among collinear orders", "method": {"name": "r²SCAN", "program": "dft", "known_error": "On metals of V to Ni other than oxides and halides in our tests, it told rightly whether a magnet has a net moment or is an antiferromagnet in 82 of 96, made strong magnets' net moments 14% too large on average, and gave moments to 13 of 22 that have no magnetic order. Its competing phases and elements may have used any of our builds. Put on one zero, their energies agreed within 0.13 meV per atom in nine of ten, but about one magnetic run in fifty ended in another state."}, "notes": ["The moments are spins alone, and a site's is that within a sphere whose radius is about 0.4 of its atom's shortest bond.", "r²SCAN puts the magnetic metals Cr, Fe and Co too low in energy beside many of their compounds, so one that has been made can seem unstable, most of all where that element is among its competing phases.", "Plain r²SCAN's moments in the antiferromagnetic metals that we tested were about right where the measured ones are large, but 1 to 2 μB too high where those are about 2 μB or less. Plain r²SCAN also gives moments, small or large, to many metals that have no magnetic order."], "caution": "Some of these results are doubtful; see the notes after them.", "values": {"magnetic_order": "antiferromagnetic", "kind_of_order_is_decided_in_this_method": true, "net_moment_μB_per_formula_unit": 0.0, "site_moments_μB": {"Fe": [2.4, -2.4]}, "list_of_orders": [{"order": "spins opposed in none of the Fe–Fe pairs at 2.93 Å and all at 3.86 Å", "energy_meV_per_magnetic_atom": -13.9}, {"order": "the ground state's order (spins opposed in all of the Fe–Fe pairs at 2.93 Å and none at 3.86 Å)", "energy_meV_per_magnetic_atom": -10.9}, {"order": "parallel spins (0.7 μB on Cr)", "energy_meV_per_magnetic_atom": 0}]}, "structure": {"cell": {"a": 5.508, "c": 2.896}, "sites": [["Cr", "4g", 0.1743, 0.6743, 0], ["Fe", "2b", 0, 0, 0.5], ["B", "4h", 0.3855, 0.8855, 0.5]], "relaxed_in": "r²SCAN", "starting_structure": "a calculated one from the Alexandria database"}, "ground_state": {"method": "r²SCAN", "program": "dft", "energy_above_hull_meV_per_atom": 26}, "notes_on_the_results": {"notes": ["By their coarse meshes of k-points, the list's energies can be several meV off.", "Spins are opposed in all of the Fe–Fe pairs at 2.90 Å and in none at 3.89 Å. The spins form alternating (001) layers, 2.9 Å apart.", "This is the lowest state found from 25 collinear starts. The list's distances and energies, per Fe, are from rougher runs with fewer k-points, on the structure relaxed from parallel spins. With the two compared states relaxed and with the full k-points, this state lies 29 meV per Fe below parallel spins. The order that is lowest in the list has no final run to set against this one, so the pattern of the opposed spins is in doubt. The list leaves out further states, from +12.8 up.", "This order ends lower than in the list, after a relaxation that strains the crystal by up to 1.2%."]}}